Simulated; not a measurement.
{"formula": "TiVO4", "space_group": "Cm", "property": "phonon spectrum", "method": {"name": "harmonic phonons by finite displacements in r²SCAN+U", "program": "The DFT code for the forces and phonopy 4.13 for the interpolation, with our own scripts for the force constants and sums", "known_error": "In our tests of r²SCAN on magnetic insulators, mostly with a U, the highest optical frequency at Γ, without any longitudinal shift, was typically 1% from the measured one and at worst 35% (17 crystals), and the entropy, which lacks the spins' part, up to 22% too low (4)."}, "notes": ["The force constants are from frozen waves at 14 distinct wavevectors, on a superlattice that is at least 10 Å across.", "The LO–TO splitting is from Born charges and ε∞ found by perturbation theory with PBEsol+U, on the crystal as relaxed in PBEsol+U, with a U of 2.4 eV on V, so the longitudinal modes and the highest frequency are less sure than the rest.", "The optical frequencies at Γ are without the shift of the longitudinal modes.", "The sums over the modes are given whether or not the crystal survives to each temperature, and leave out anharmonicity, thermal expansion and the spins' part.", "An instability between the calculated wavevectors could be missed, as could a weak one to a uniform strain.", "The Debye temperature is that of a Debye spectrum with the same mean frequency, and can lie far from the usual one, which rests on the sound waves.", "The dispersion's lines are in the reciprocal axes of the conventional cell, and run from Γ up to the wave that doubles the primitive cell. A point with * is interpolated, which is least sure for the lowest branches, and can make a real mode imaginary. At ζ = 0 the longitudinal modes have their shift for that direction.", "Wavevectors q are in the reciprocal axes of the conventional cell.", "The remaining notes are on the crystal's structure and ground state.", "r²SCAN+U can choose the wrong magnetic order, or give one to a crystal that really has none.", "A U can give moments to a compound with one d electron that really has none, as it does the metal SrVO₃, and VO₂, whose ions really pair."], "structure": {"cell": {"a": 10.226, "b": 3.829, "c": 3.694, "beta": 110.49}, "sites": [["Ti", "2a", 0, 0, 0], ["V", "2a", 0.263, 0, 0.7097], ["O", "2a", 0.0526, 0, 0.5463], ["O", "2a", 0.223, 0, 0.214], ["O", "2a", 0.4612, 0, 0.9515], ["O", "2a", 0.8012, 0, 0.7953]], "relaxed_in": "r²SCAN+U (U = 1.4 eV on Ti and 1 eV on V)", "starting_structure": "a calculated one from the Materials Project"}, "values": {"has_imaginary_modes": false, "highest_frequency_cm-1": 893, "optical_frequencies_at_gamma_cm-1": [174, 185, 220, 222, 287, 310, 348, 404, 451, 472, 516, 545, 585, 627, 698], "highest_longitudinal_frequency_at_gamma_cm-1": 863, "frequencies_at_zone_boundary_cm-1": {"q = (1, 0, 0)": [67, 101, 168, 180, 211, 217, 238, 255, 307, 322, 436, 444, 497, 539, 585, 628, 688, 726], "q = (1/2, 1/2, 1/2)": [112, 124, 189, 238, 306, 318, 355, 368, 371, 378, 446, 460, 523, 536, 610, 640, 808, 857], "q = (1, 0, 1/2)": [121, 146, 190, 218, 236, 272, 294, 296, 354, 358, 433, 441, 500, 526, 560, 621, 781, 860], "q = (0, 0, 1/2)": [124, 164, 191, 224, 236, 270, 294, 302, 345, 396, 430, 433, 458, 537, 597, 621, 759, 883], "q = (1/2, 1/2, 0)": [124, 146, 192, 218, 266, 270, 293, 297, 317, 382, 412, 466, 486, 544, 565, 681, 707, 783]}, "dispersion_cm-1": {"(ζ, 0, 0)": {"ζ = 0": [0, 0, 0, 174, 186, 220, 222, 310, 317, 371, 449, 451, 511, 532, 550, 627, 695, 718], "ζ = 1/4*": [26, 36, 64, 175, 184, 220, 221, 309, 316, 362, 446, 450, 506, 544, 549, 627, 695, 723], "ζ = 1/2": [47, 68, 123, 177, 179, 219, 222, 309, 314, 339, 441, 448, 501, 545, 563, 628, 693, 731], "ζ = 3/4*": [62, 92, 170, 179, 181, 218, 224, 292, 308, 323, 437, 445, 498, 540, 578, 628, 690, 729], "ζ = 1": [67, 101, 168, 180, 211, 217, 238, 255, 307, 322, 436, 444, 497, 539, 585, 628, 688, 726]}, "(0, ζ, 0)": {"ζ = 0": [0, 0, 0, 185, 186, 220, 223, 287, 348, 357, 404, 472, 516, 545, 585, 625, 698, 748], "ζ = 1/4*": [77, 91, 160, 188, 216, 242, 257, 304, 334, 368, 419, 466, 505, 508, 568, 675, 706, 773], "ζ = 1/2": [124, 154, 191, 218, 233, 281, 292, 303, 330, 383, 413, 468, 492, 527, 571, 681, 707, 783], "ζ = 3/4*": [116, 146, 180, 188, 220, 249, 276, 293, 320, 330, 409, 463, 492, 534, 565, 657, 701, 770], "ζ = 1": [67, 101, 168, 180, 211, 217, 238, 255, 307, 322, 436, 444, 497, 539, 585, 628, 688, 726]}, "(0, 0, ζ)": {"ζ = 0": [0, 0, 0, 174, 187, 222, 224, 310, 345, 361, 405, 451, 495, 544, 585, 627, 674, 863], "ζ = 1/8*": [56, 61, 109, 186, 213, 228, 242, 311, 322, 381, 400, 453, 490, 531, 575, 630, 699, 875], "ζ = 1/4*": [105, 111, 197, 199, 225, 244, 288, 298, 309, 388, 418, 451, 472, 522, 571, 632, 737, 889], "ζ = 3/8*": [123, 150, 196, 228, 234, 261, 291, 300, 324, 405, 427, 440, 455, 532, 585, 626, 757, 888], "ζ = 1/2": [124, 164, 191, 224, 236, 270, 294, 302, 345, 396, 430, 433, 458, 537, 597, 621, 759, 883]}}, "density_of_states": {"bin_width_cm-1": 50, "percent_of_modes": [0, 1, 7, 9, 9, 9, 11, 8, 6, 7, 9, 5, 5, 1, 2, 4, 3, 2]}, "mean_frequency_cm-1": 400, "mean_frequency_by_element_cm-1": {"Ti": 307, "V": 320, "O": 444}, "debye_temperature_of_the_mean_frequency_K": 768, "widest_gap_cm-1": 0, "zero_point_energy_meV_per_atom": 74.4, "vibrational_free_energy_meV_per_atom": {"50 K": 74, "100 K": 74, "200 K": 67, "298 K": 54, "600 K": -21, "1000 K": -175}, "vibrational_entropy_J_per_K_mol_atoms": {"50 K": 0.5, "100 K": 2.9, "200 K": 9.7, "298 K": 16.1, "600 K": 30.7, "1000 K": 42.7}, "isochoric_heat_capacity_J_per_K_mol_atoms": {"50 K": 1.5, "100 K": 6.0, "200 K": 13.8, "298 K": 18.2, "600 K": 22.8, "1000 K": 24.1}, "isochoric_specific_heat_at_298_K_J_per_g_K": 0.669, "mean_on_site_force_constant_N_per_m": {"Ti": 333, "V": 398, "O": 225}, "rms_displacement_along_one_axis_at_298_K_Å": {"Ti": 0.065, "V": 0.063, "O": 0.081}, "rms_displacement_along_one_axis_at_0_K_Å": {"Ti": 0.039, "V": 0.037, "O": 0.056}, "rms_displacement_by_axis_at_298_K_Å": {"Ti": {"a": 0.067, "b": 0.066, "c": 0.062}, "V": {"a": 0.063, "b": 0.064, "c": 0.061}, "O": {"a": 0.077, "b": 0.085, "c": 0.084}}}, "ground_state": {"method": "r²SCAN+U", "program": "dft", "energy_above_hull_meV_per_atom": 28, "magnetic_order": "ferromagnetic"}, "notes_on_the_results": {"notes": ["The zone's boundary is listed only where a wave doubles the cell. The softest mode there has 39% of its kinetic energy on Ti, 37% on O and 24% on V, and moves the atoms mostly along b. Ti moves furthest.", "The spectrum has no gap wider than 6 cm⁻¹.", "The forces are those of its calculated ferromagnetic order at 0 K.", "The remaining notes are on the crystal's structure and ground state.", "Another structure of this formula, one from Alexandria in space group C2/m, lies 23 meV per atom below the crystal."]}, "run_times": {"this_property": ["r²SCAN+U single point, 213 runs (spin-polarised): from 20 s (6 atoms, 960 k-points) to 3.8 min (24 atoms, 240 k-points) on 16 vCPUs, summing to 6.7 h.", "PBEsol+U single point, 6 runs (6 atoms, spin-polarised): from 5 s (75 k-points, light settings) to 22 s (576 k-points) on 4 vCPUs (AMD EPYC), summing to 71 s.", "PBEsol+U search for the lowest filling of the orbitals, 2 runs (6 atoms, 32 k-points, spin-polarised, light settings): 3 to 11 s each on 4 vCPUs (AMD EPYC).", "PBEsol+U relaxation (6 atoms, 256 k-points, spin-polarised, 7 steps): 26 s on 4 vCPUs (AMD EPYC).", "PBEsol+U single point with band energies (6 atoms, 540 k-points, bands at 433 k-points, spin-polarised): 41 s on 16 vCPUs (AMD EPYC).", "PBEsol+U single point with band energies, 2 runs (6 atoms, 540 k-points, spin-polarised): 17 s (bands at 15 k-points) and 18 s (bands at 32 k-points) on 4 vCPUs (AMD EPYC).", "PBEsol+U DFPT permittivity and Born charges with their ground state (6 atoms, 336 k-points, 384-point k-mesh for the field's response in a reduced basis, 1,120-point k-mesh for the sum of the electric susceptibility, spin-polarised): 2.5 min on 16 vCPUs (AMD EPYC).", "phonopy, phonon spectrum and thermal properties from given force constants (6 atoms): 3 s on 4 vCPUs (AMD EPYC).", "phonopy, phonon density of states from given force constants (6 atoms): 2 s on 4 vCPUs (AMD EPYC).", "phonopy, phonon dispersion from given force constants (6 atoms): 1 s on 4 vCPUs (AMD EPYC).", "Together these used 107 vCPU-hours."]}}